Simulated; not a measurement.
{"property": "adsorption energy", "adsorbate": "MoF6", "adsorbate_name": "molybdenum hexafluoride", "adsorbate_formula": "F6Mo", "surface": "Mo(110), with half a layer of O in threefold hollows (2×1)", "series": ["Adsorption of compounds of Mo on Mo(110), with half a layer of O in threefold hollows (2×1), changing the ligands", "Adsorption of the compounds MF6 on Mo(110), with half a layer of O in threefold hollows (2×1), changing the central atom M", "Adsorption of MoF6 on metals with adsorbed O, changing the metal, with its usual cover of O", "Adsorption of MoF6 on the metals, nitrides and oxides that meet in selective deposition, changing the surface"], "definition": "The energy of the slab with one adsorbate, less those of the relaxed clean slab and the free adsorbate, so that a negative one means binding. It has no zero-point, thermal or spin–orbit term.", "method": "Plane-wave PAW DFT, with a dipole correction and Gaussian smearing of 0.2 eV, extrapolated to none. r²SCAN+rVV10 relaxed the slabs at a cutoff of 570 eV with a Γ-centred 3×3 mesh. rev-vdW-DF2 and vdW-DF2 each relaxed the lowest structure and its references again, with no search of its own (so a looser form may be lower in it) and with the slab scaled to its own lattice, at 510 eV (570 for vdW-DF2). The free adsorbate is in a box, at Γ with 0.01 eV of smearing. The DFT code's cutoffs are the middle of a smooth edge, and its single points have its search for lower electronic states. Its runs with the adsorbate are spin-polarised, with a free moment.", "slab": "The slab was cut from the bulk crystal, with 4 atomic layers. The lowest 2 are held at the bulk's places. Its cell has 64 Mo and 8 O, and one adsorbate on one side, which is 0.89 per nm².", "search": "The learned potential PET-MAD with D3 and another learned potential proposed poses from 240 starts and 48 further moves. DFT took a few steps in 13 trials, and went on to relax 7. The search was for the whole molecule, and didn't look for its reactions, whose products may lie much lower. Starts were put in contact, so a barrier may lie between the gas and a structure here.", "known_errors": "This sort of face wasn't checked against measurements. On others r²SCAN+rVV10 mostly bound small adsorbates too strongly, with mean errors of 23% for atoms, radicals and CO on bare metals, 31% for other molecules there and 41% on bare conducting compounds. Against the RPA on its own structures, on Cu, Ru, Mo and TiN, r²SCAN+rVV10 bound molecules more strongly by 0.42 eV on average (44%, in 38 cases), and atoms and radicals by 0.45 eV (12%, in 17). rev-vdW-DF2 did so by 21% and 13%. In 70 random cases, two searches that were at least as thorough as this one differed by over 0.05 eV in five (by up to 1.2 eV, or about 50%), and in a sixth only one of them found a minimum with the molecule whole. So a lower structure is missed in a few per cent or more. In 25 cases, 1.3 to 2 times the area moved the energy by 0.02 eV on average (1%), and 0.19 at most. On ten metallic faces two more held layers moved CO's and O's energies by 0.06 eV on average (2%), and by 0.13 at most.", "notes": ["The pattern of O is borrowed from W(110)."], "doubts": ["Some of these results are doubtful; see the notes after them."], "adsorption_energy_eV": {"r²SCAN+rVV10": -2.15, "rev-vdW-DF2": -1.35, "vdW-DF2": -1.59}, "lower_product_from_another_start": {"about": "So in r²SCAN+rVV10 the whole adsorbate is at best metastable. The barrier to this wasn't calculated and may be high, and other products may lie lower.", "spin": "Unlike the main structure, this one was calculated without spin, and wasn't tested for a magnetic state.", "binding": "It is split into F4Mo (bonded to the surface's Mo and O) and 2 × F (bonded to the surface's Mo). Within the adsorbate 2 Mo–F bonds opened. Within the slab 1 Mo–O bond opened.", "energy_from_the_same_zero_eV": {"r²SCAN+rVV10": -3.07, "rev-vdW-DF2": -2.43, "vdW-DF2": -2.19}}, "in_r²SCAN+rVV10": {"geometry": {"about": "A bond here is a distance within 0.4 Å of the sum of two covalent radii, or 0.3 Å with H.", "binding": "2 of its F are each bonded to 2 Mo of the surface; 1 of its F is bonded to 1 Mo of the surface. Within the slab 2 Mo–O bonds opened and 2 Mo–O bonds formed.", "bonds_to_the_surface": {"adsorbate F (which had bonds to 1 Mo) to surface Mo (which had 1 O among its neighbours)": {"ang": [2.18, 2.2], "bond_index_ICOBI": [0.21, 0.2]}, "adsorbate F (which had bonds to 1 Mo) to surface Mo (which had 2 O among its neighbours)": {"ang": [2.19, 2.31, 2.34], "bond_index_ICOBI": [0.21, 0.14, 0.14]}}, "height_of_its_lowest_F_over_the_outermost_O_ang": 0.58, "its_most_changed_bonds_free_and_adsorbed_ang": {"Mo–F": [[1.829, 2.181], [1.829, 2.154], [1.829, 1.986], [1.829, 1.861]]}, "largest_move_in_the_slab_but_for_H_ang": {"O": 2.57}, "shortest_distance_to_its_periodic_images_ang": 8.24}, "parts_of_the_energy_eV": {"straining_the_slab": 0.61, "straining_the_adsorbate": 3.01, "joining_the_two_in_those_shapes": -5.77}, "rVV10's_term_within_the_whole_eV": -0.48, "bader_charges_e": {"net_on_the_adsorbate's_atoms": -1.37, "at_its_closest_bonds_before_and_after": {"surface Mo (which had 1 O among its neighbours)": [0.37, 0.62], "adsorbate F (which had bonds to 1 Mo)": [-0.54, -0.74], "surface Mo (which had 2 O among its neighbours)": [0.62, 0.58]}}, "dipole_of_the_free_adsorbate_debye": 0.0, "work_function_clean_and_covered_eV": [5.17, 6.07], "d_band_centre_of_the_clean_site_from_the_fermi_level_eV": {"Mo": -0.37}, "moments_muB": {"free_adsorbate": 0.0, "clean_slab": 0.0, "slab_with_the_adsorbate": 1.76, "of_which_on_the_adsorbate_by_hirshfeld": 1.76}, "other_relaxed_structures": [{"binding": "2 of its F are each bonded to 1 Mo of the surface.", "closest_bonds": ["adsorbate F (which had bonds to 1 Mo) to surface Mo (which had 1 O among its neighbours), 2.22 Å", "adsorbate F (which had bonds to 1 Mo) to surface Mo (which had 1 O among its neighbours), 2.30 Å"], "spin": "Unlike the main structure, this one was calculated without spin, and wasn't tested for a magnetic state."}, {"binding": "Its Mo is bonded to 1 O of the surface; 3 of its F are each bonded to 1 Mo of the surface. Within the slab 2 Mo–O bonds opened and 2 Mo–O bonds formed.", "closest_bonds": ["adsorbate Mo (which had bonds to 6 F) to surface O (which had bonds to 3 Mo), 2.04 Å", "adsorbate F (which had bonds to 1 Mo) to surface Mo (which had 1 O among its neighbours), 2.12 Å"], "spin": "Unlike the main structure, this one was calculated without spin, and wasn't tested for a magnetic state.", "energy_from_the_same_zero_eV": -1.01}], "structure": {"about": "In Å, from the slab's nearest atom, with z along the outward normal.", "cell_ang": [[10.891, 0.0, 0.0], [-3.63, 10.268, 0.0], [0.0, 0.0, 29.0]], "adsorbate": ["Mo -2.20 1.17 3.35", "F -3.22 2.32 4.40", "F -1.16 0.03 1.85", "F -0.75 1.40 4.47", "F -1.66 2.58 2.06", "F -2.95 -0.45 3.78", "F -3.59 1.03 1.68"], "nearest_atoms_of_the_slab": ["Mo 0.00 0.00 0.00", "Mo -2.62 -0.02 0.03", "Mo -0.94 2.64 -0.01", "Mo -3.57 2.50 -0.11", "O 0.56 3.51 1.11", "O -3.17 -1.70 1.10", "O -4.89 3.44 1.09", "O 1.42 0.92 1.12", "Mo -5.42 -0.06 -0.17", "O -6.63 0.87 1.11", "Mo -1.74 -2.65 -0.03", "Mo -1.82 5.20 -0.08", "Mo -6.38 2.56 -0.01", "O -0.44 6.01 1.10", "Mo 0.87 -2.51 -0.10"]}}, "as_the_other_functionals_relaxed_it": {"rev-vdW-DF2": {"lattice_longer_by_percent": 0.1, "bond_from_its_F_to_Mo_ang": 2.22}, "vdW-DF2": {"lattice_longer_by_percent": 2.7, "binding": "2 of its F are each bonded to 1 Mo of the surface; 1 of its F is bonded to 2 Mo of the surface. Within the slab 2 Mo–O bonds opened and 2 Mo–O bonds formed.", "bond_from_its_F_to_Mo_ang": 2.25}}, "orbital_levels_from_the_vacuum_eV": {"about": "An empty level within 1.2 eV of the vacuum is left out.", "r²SCAN+rVV10": {"free_adsorbate": {"highest_filled": -11.13, "lowest_empty": -6.26}}}, "notes_on_the_results": {"doubts": ["It counts as whole, but has 1 Mo–F bond stretched by over 18%, and so has gone part of the way to a reaction."]}, "runs_below": "They are those on the slab with its adsorbate, and any that ran out of memory. The references' had like inputs, and are left out with their warnings. The first steps were stopped after six on purpose, which the DFT code can call a failure.", "run_times": ["relaxations with a learned potential, and not DFT (79 atoms): 37 s on one shared H100.", "search for poses with the learned potential PET-MAD-S 1.6.0 and D3 (79 atoms): 702 s on 16 vCPUs (AMD EPYC).", "r²SCAN+rVV10 first steps from several poses in the DFT code, 4 runs (79 atoms): 839 to 1,804 s each on 8 vCPUs (AMD EPYC).", "r²SCAN+rVV10 relaxation, 6 runs (79 atoms): 429 to 807 s each on 8 vCPUs (AMD EPYC).", "r²SCAN+rVV10 single point, 4 runs (79 atoms): 202 to 1,536 s each on 16 vCPUs (AMD EPYC).", "r²SCAN+rVV10 relaxation (79 atoms): 515 s on 16 vCPUs (AMD EPYC).", "run in the DFT code that needed more memory: 899 s on 16 vCPUs (AMD EPYC).", "r²SCAN+rVV10 single point (79 atoms): 654 s on 32 vCPUs (AMD EPYC).", "run in the DFT code that needed more memory: 353 s on 8 vCPUs (AMD EPYC).", "rev-vdW-DF2 relaxation (79 atoms): 504 s on 16 vCPUs (AMD EPYC).", "rev-vdW-DF2 single point, 2 runs (79 atoms): 77 to 484 s each on 16 vCPUs (AMD EPYC).", "vdW-DF2 relaxation (79 atoms): 506 s on 16 vCPUs (AMD EPYC).", "vdW-DF2 single point (79 atoms): 379 s on 32 vCPUs (AMD EPYC).", "rev-vdW-DF2 relaxation (79 atoms): 319 s on 8 vCPUs (AMD EPYC).", "vdW-DF2 relaxation (79 atoms): 487 s on 8 vCPUs (AMD EPYC).", "vdW-DF2 single point (79 atoms): 85 s on 16 vCPUs (AMD EPYC)."]}